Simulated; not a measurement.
{"formula": "RbYP4O12", "space_group": "P2_1/c", "property": "orbital make-up of the electronic states", "method": {"name": "r²SCAN, with Löwdin's projections of the states", "program": "our DFT code", "known_error": "In our tests on 61 crystals, our DFT code and VASP agreed within 0.05 eV on a centre and 1 point on a share nine times in ten, but another choice of orbitals often changes a share by 10 to 60% of itself, and typically moves a centre by 0.1 eV, or by 0.3 for an early metal's d and 0.7 for a metal's p."}, "notes": ["Our DFT code projects the states on free atoms' orbitals, made orthogonal by Löwdin's method, and our own script averages over energy, so counts and shares are approximate.", "A shell's centre is the mean energy of the middle 80% of its filled states, over all its element's atoms, and its marks are the means around their 10% and 90% points. Its count includes its share of the bonds, so a formally empty shell has one too.", "What a shell has below the lowest energy that is counted, as in the 2s bands of N, O and F, is left out, so its count can be short.", "Energies are from the valence-band top, and states are counted down to −12 eV, or −17 for Rb 4p. A shell may have gaps between its marks, so its centre is a mean and needn't be a level. Weight in a distant band can pull a mark far out, and the centre too.", "The shares of the highest filled and the lowest empty state are means over any states that are degenerate with them. Those within 0.3 eV can differ, since a flatter band nearby can outweigh that state.", "The d shell of Y is wide enough to take in part of the neighbours' states, so its weight in the filled states can be too high.", "These states are calculated without spin–orbit coupling, which would split Rb 4p.", "The remaining notes are on the crystal's structure and ground state.", "The gap in r²SCAN is typically 20 to 30% too narrow, by our tests."], "caution": "Some of these results are doubtful; see the notes after them.", "values": {"filled_shells": {"Rb 4p": {"electrons_per_atom": 6.0, "centre_eV": -8.05, "lower_mark_eV": -8.1, "upper_mark_eV": -7.9}, "Y 4d": {"electrons_per_atom": 1.1, "centre_eV": -3.39, "lower_mark_eV": -5.8, "upper_mark_eV": -0.9}, "P 3p": {"electrons_per_atom": 1.1, "centre_eV": -5.41, "lower_mark_eV": -9.8, "upper_mark_eV": -1.7}, "O 2p": {"electrons_per_atom": 5.0, "centre_eV": -2.63, "lower_mark_eV": -6.8, "upper_mark_eV": -0.4}}, "shares_within_0.3_eV_of_the_valence_band_top_percent": {"O 2p": 97, "P 3p": 1, "the rest": 2}, "shares_within_0.3_eV_of_the_conduction_band_bottom_percent": {"Y 4d": 9, "O 2p": 5, "P 3p": 2, "the rest": 85}, "shares_of_the_highest_filled_state_percent": {"O 2p": 98, "P 3p": 1, "the rest": 2}, "shares_of_the_lowest_empty_state_percent": {"Y 4d": 5, "O 2p": 3, "P 3p": 1, "the rest": 91}}, "structure": {"cell": {"a": 10.301, "b": 8.882, "c": 12.766, "beta": 124.44}, "sites": [["Rb", "4e", 0.2361, 0.0647, 0.0431], ["Y", "4e", 0.3159, 0.7276, 0.8171], ["P", "4e", 0.0248, 0.0247, 0.2784], ["P", "4e", 0.1984, 0.6096, 0.0235], ["P", "4e", 0.3248, 0.1715, 0.3655], ["P", "4e", 0.3884, 0.093, 0.7416], ["O", "4e", 0.0376, 0.5483, 0.8995], ["O", "4e", 0.0713, 0.586, 0.7172], ["O", "4e", 0.134, 0.5934, 0.3029], ["O", "4e", 0.1547, 0.1564, 0.3425], ["O", "4e", 0.1626, 0.7118, 0.0966], ["O", "4e", 0.2669, 0.0483, 0.5963], ["O", "4e", 0.2782, 0.2089, 0.7546], ["O", "4e", 0.2987, 0.6669, 0.9828], ["O", "4e", 0.3695, 0.0289, 0.3326], ["O", "4e", 0.4247, 0.5402, 0.3245], ["O", "4e", 0.4289, 0.2429, 0.4921], ["O", "4e", 0.4784, 0.6787, 0.7438]], "relaxed_in": "r²SCAN", "starting_structure": "a calculated one from the Materials Project"}, "ground_state": {"method": "r²SCAN", "program": "our DFT code", "energy_above_hull_meV_per_atom": 0, "magnetic_order": "none"}, "notes_on_the_results": {"notes": ["The highest energy at which Rb 4p holds most of the states is −7.96 eV, and the next band begins 0.15 eV above that.", "The rest of the states lies in shells that aren't named, such as most elements' outer s, or in no orbital, as between the atoms. At the conduction-band bottom it is so large that the named shells are a poor description. Most metals' empty p shells aren't projected on, so their neighbours' counts and shares take in part of that weight."]}, "run_times": {"this_property": ["Our DFT code, r²SCAN single point with density of states (72 atoms, 3×3×3 k-mesh, 252-point k-mesh for the density of states): 7.8 min on 16 vCPUs (Intel Xeon)."]}}